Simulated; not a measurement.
{"material": "amorphous SiO₂/largely crystalline HfO₂ with an oxide layer of Tb", "family": "dipole layers between amorphous silica and largely crystalline hafnia", "design": {"dopant": "Tb", "codopant": null, "share": 50}, "added_cations_1e14_per_cm2": {"Tb": 7.26}, "method": "Learned potentials made this structure. NEP89 quenched the two films, and PET-MAD relaxed them, and then, with every mass set to 25 u, melted the middle of the stack at 5000 K, held it at 3200 K for 4.5 ps, cooled it to 1400 K in 9 ps and then to 100 K, and relaxed it. r²SCAN in our DFT code at 500 eV (PAW, Γ point, dipole correction) then relaxed it for up to 12 steps, towards 0.12 eV/Å. Atoms tagged 0 stayed where the potentials put them, and those tagged 2 moved as one body. The undoped stacks' and crystalline oxides' values were calculated beforehand in our DFT code, with the same PAW files. A threshold shift is the vacuum step of a blank, which is the same stack with a layer of HfO₂, less this stack's. The learned potential is poor for open 4f shells, so it melted Y in place of Tb, and only the DFT relaxation tells the two apart. There Tb is trivalent, with its 4f electrons held in the core, so their levels are left out of the gap.", "check_against_measurements": "This method missed its check: for six elements, differences between mean shifts were 0.32 V off, where 0.25 was allowed and predicting no change gives 0.44. That supports a large change's direction, and not its size. The other quantities are unchecked. No measured shift was compared for Tb.", "limits": "There is no silicon channel, gate metal or fixed charge, and the layer was put at the interface by hand. The potentials have no explicit long-range electrostatics. PET-MAD's energies favour large dipoles more than r²SCAN's do, so it probably exaggerates differences between layers. The slab's free faces can set its gap. The melt's height is fixed by an assumed volume for each oxide, which the added thickness mostly repeats.", "note": "This is one small glass. Its step scatters from glass to glass by 0.6 to 1.2 V, depending on the layer, so only the mean of many is a prediction. A state's shares are as our DFT code divides it among the atoms, and another division would give other shares.", "caution": "Some of these results are doubtful; see the notes after them.", "zero_of_the_shifts": "The blank only adds HfO₂ to HfO₂, which should shift nothing, yet its vacuum step lies 0.26 ± 0.05 V from that of the stack with no layer, for an unknown cause. So the zero of these shifts is unsure by about that much, and those from the blank were mostly more negative than the measured ones.", "threshold_shift_of_all_cells_V": {"mean": -0.387, "standard_error": 0.08, "cells": 128, "mean_from_the_stack_with_no_layer": -0.123}, "r2SCAN": {"vacuum_step_hafnia_less_silica_eV": -0.364, "slab_gap_eV": 3.701, "highest_filled_state_shares": {"O": 0.95, "Si": 0.0, "Hf": 0.04, "Tb": 0.02}, "lowest_empty_state_shares": {"O": 0.62, "Si": 0.09, "Hf": 0.16, "Tb": 0.12}, "threshold_shift_V": -1.56, "largest_force_left_eV_per_angstrom": 0.109, "dopants": {"Tb": {"effective_coordination_number": 5.22, "oxygen_bond_angstrom": 2.266, "share_of_its_oxygens_on_Si": 0.37, "share_of_its_oxygens_on_Hf": 0.59}}, "Si_O_Si_bridges": 44, "oxygens_on_one_Si": 8, "O_O_bonds": 0}, "structure_from_the_learned_potentials": {"cell_angstrom": [10.5, 10.5, 29.0], "elements": "O O O O O Si O Si O O O O Si O Si O Si O Si O O O O Si O Si Si Si O Si O O O Si O Si Si O Si Si O O Si O O Si O Si O O O O O O O Si Si O O O O Si O O O O O O Si O O Si O O O O Hf O Hf Hf Hf Hf O O O O O O O Hf O O O O O O Hf O Hf Hf O O O O O O Hf O O O O Hf O Hf O O O Hf O Hf O O O O Hf O O O O O Hf Hf Hf O O Hf Hf O O Hf O Hf Hf Hf O Tb Tb Tb Tb O O Tb O Tb O O O O O Tb O Tb O O", "tags": "11101000101010011001111111101001000111111101001000110011101000000100001011211122222121222121112122121111212211212121222222112212221211111211211211111111111111111111", "positions_angstrom": [[3.981, 2.127, 10.071], [2.625, 7.818, 9.943], [3.474, 6.458, 11.967], [7.817, 4.798, 7.967], [10.204, 3.853, 12.336], [1.522, 1.25, 6.216], [5.402, 3.393, 7.71], [4.64, 0.647, 6.348], [6.349, 10.334, 12.988], [2.52, 8.545, 5.396], [4.105, 4.878, 9.711], [1.077, 5.396, 6.697], [4.266, 0.663, 9.382], [9.558, 6.74, 7.928], [8.636, 4.002, 6.811], [9.411, 0.903, 9.016], [2.542, 7.796, 11.568], [3.071, 0.876, 6.102], [10.462, 2.067, 8.57], [3.111, 9.144, 12.28], [9.226, 9.172, 13.463], [7.654, 6.775, 9.796], [1.173, 10.445, 13.545], [8.316, 7.909, 13.903], [8.571, 2.344, 10.998], [10.122, 10.483, 13.106], [2.776, 10.462, 13.222], [1.106, 8.886, 6.114], [8.061, 6.998, 12.44], [4.436, 5.568, 5.715], [0.708, 10.421, 5.654], [0.409, 2.861, 9.908], [4.964, 9.688, 5.714], [10.241, 6.297, 6.509], [1.336, 2.779, 5.611], [6.288, 9.872, 11.456], [4.337, 5.261, 11.252], [7.654, 10.319, 10.691], [4.187, 2.37, 11.709], [8.915, 0.77, 10.541], [1.067, 7.462, 12.026], [9.362, 4.951, 10.131], [2.011, 4.146, 6.243], [10.093, 0.189, 11.484], [1.316, 8.785, 7.74], [4.153, 4.334, 8.195], [3.149, 1.345, 12.43], [5.995, 3.208, 6.186], [0.04, 7.7, 5.731], [4.352, 5.691, 7.336], [6.982, 8.078, 14.716], [9.254, 6.796, 14.618], [7.597, 3.036, 6.08], [9.241, 5.176, 5.842], [2.919, 10.286, 9.193], [9.746, 3.503, 10.853], [6.918, 6.902, 11.242], [9.753, 3.099, 7.552], [6.092, 8.259, 11.334], [5.626, 4.54, 5.321], [3.855, 8.33, 7.635], [4.02, 8.399, 6.005], [4.667, 7.1, 5.269], [5.421, 1.825, 5.582], [1.115, 1.322, 7.761], [5.123, 10.435, 10.518], [2.792, 3.655, 7.596], [5.012, 0.698, 7.932], [2.661, 8.774, 8.658], [3.067, 4.83, 5.201], [5.685, 2.393, 12.205], [8.626, 5.834, 8.897], [0.754, 5.245, 14.352], [5.248, 2.983, 19.585], [2.29, 1.928, 23.797], [5.027, 5.48, 15.215], [4.178, 8.482, 19.872], [6.299, 8.23, 19.561], [7.539, 8.326, 23.37], [2.288, 5.74, 22.275], [0.539, 8.327, 23.373], [0.539, 3.076, 23.373], [7.539, 6.853, 21.982], [9.462, 0.16, 20.179], [0.538, 9.578, 21.788], [2.26, 8.33, 20.236], [0.54, 1.604, 21.983], [5.79, 7.181, 23.797], [0.54, 4.328, 21.79], [4.322, 6.618, 16.773], [9.287, 9.62, 23.744], [4.052, 6.771, 18.827], [2.28, 5.425, 20.212], [8.874, 8.25, 19.446], [9.288, 1.928, 23.796], [8.82, 2.469, 19.249], [4.04, 8.326, 23.374], [7.538, 1.603, 21.982], [3.997, 1.227, 19.36], [5.788, 5.74, 22.275], [8.858, 6.467, 17.218], [7.278, 4.054, 17.787], [6.084, 5.474, 20.078], [2.464, 6.248, 16.016], [2.288, 7.179, 23.799], [0.911, 8.513, 16.077], [5.788, 0.49, 22.272], [9.289, 7.179, 23.798], [5.753, 0.364, 20.192], [1.251, 3.184, 19.164], [4.037, 4.326, 21.791], [0.427, 8.772, 19.679], [7.538, 9.577, 21.787], [0.358, 6.7, 16.374], [4.037, 9.576, 21.789], [2.177, 3.157, 15.191], [2.286, 9.621, 23.747], [2.288, 0.491, 22.273], [0.539, 6.854, 21.984], [9.289, 0.491, 22.272], [5.789, 1.93, 23.797], [5.788, 4.372, 23.749], [3.934, 9.867, 18.537], [9.014, 5.395, 19.978], [7.539, 3.075, 23.373], [4.039, 1.604, 21.984], [0.817, 10.151, 18.341], [4.038, 6.852, 21.986], [7.536, 4.327, 21.79], [2.286, 4.37, 23.75], [7.253, 3.639, 19.717], [9.289, 5.74, 22.274], [7.533, 9.87, 19.578], [0.006, 2.027, 16.993], [6.657, 1.24, 15.421], [2.064, 3.265, 17.182], [4.134, 4.857, 19.581], [9.288, 4.369, 23.746], [2.257, 0.916, 20.219], [0.184, 1.478, 19.052], [5.789, 9.621, 23.746], [0.476, 5.135, 19.292], [7.65, 6.737, 18.876], [4.039, 3.075, 23.374], [3.538, 10.419, 14.628], [5.686, 9.822, 15.14], [0.002, 3.145, 14.642], [3.015, 5.002, 14.351], [7.276, 1.996, 13.58], [0.571, 4.749, 17.296], [4.282, 8.514, 16.285], [8.124, 2.083, 16.958], [6.283, 6.592, 17.393], [2.47, 9.844, 16.689], [3.063, 1.567, 17.592], [5.911, 5.637, 11.475], [9.448, 1.281, 13.789], [8.34, 3.555, 15.017], [3.725, 3.966, 12.082], [7.354, 5.508, 15.894], [3.62, 4.404, 17.733], [10.22, 6.039, 12.705], [7.575, 0.19, 17.84], [0.63, 7.028, 18.525]]}, "structure_after_r2SCAN": {"cell_angstrom": [10.5, 10.5, 29.0], "elements": "O O O O O Si O Si O O O O Si O Si O Si O Si O O O O Si O Si Si Si O Si O O O Si O Si Si O Si Si O O Si O O Si O Si O O O O O O O Si Si O O O O Si O O O O O O Si O O Si O O O O Hf O Hf Hf Hf Hf O O O O O O O Hf O O O O O O Hf O Hf Hf O O O O O O Hf O O O O Hf O Hf O O O Hf O Hf O O O O Hf O O O O O Hf Hf Hf O O Hf Hf O O Hf O Hf Hf Hf O Tb Tb Tb Tb O O Tb O Tb O O O O O Tb O Tb O O", "tags": "11101000101010011001111111101001000111111101001000110011101000000100001011211122222121222121112122121111212211212121222222112212221211111211211211111111111111111111", "positions_angstrom": [[3.91, 2.152, 9.976], [2.633, 7.79, 9.912], [3.49, 6.451, 11.937], [7.817, 4.798, 7.967], [10.267, 3.806, 12.296], [1.522, 1.25, 6.216], [5.402, 3.393, 7.71], [4.64, 0.647, 6.348], [6.354, 10.315, 12.942], [2.52, 8.545, 5.396], [4.101, 4.901, 9.687], [1.077, 5.396, 6.697], [4.234, 0.674, 9.359], [9.558, 6.74, 7.928], [8.636, 4.002, 6.811], [9.412, 0.9, 8.989], [2.552, 7.779, 11.537], [3.071, 0.876, 6.102], [10.462, 2.067, 8.57], [3.115, 9.138, 12.208], [9.307, 9.074, 13.415], [7.626, 6.786, 9.731], [1.2, 10.463, 13.486], [8.305, 7.876, 13.819], [8.59, 2.326, 10.964], [10.14, 10.422, 13.06], [2.805, 10.456, 13.147], [1.106, 8.886, 6.114], [8.045, 7.032, 12.326], [4.436, 5.568, 5.715], [0.708, 10.421, 5.654], [0.432, 2.867, 9.885], [4.964, 9.688, 5.714], [10.241, 6.297, 6.509], [1.336, 2.779, 5.611], [6.262, 9.877, 11.412], [4.35, 5.261, 11.224], [7.627, 10.321, 10.635], [4.174, 2.368, 11.607], [8.913, 0.744, 10.51], [1.082, 7.43, 11.988], [9.351, 4.948, 10.138], [2.011, 4.146, 6.243], [10.087, 0.132, 11.433], [1.316, 8.785, 7.74], [4.153, 4.334, 8.195], [3.166, 1.334, 12.343], [5.995, 3.208, 6.186], [0.04, 7.7, 5.731], [4.352, 5.691, 7.336], [6.971, 8.079, 14.605], [9.155, 6.669, 14.491], [7.597, 3.036, 6.08], [9.241, 5.176, 5.842], [2.898, 10.286, 9.177], [9.762, 3.483, 10.832], [6.888, 6.928, 11.17], [9.753, 3.099, 7.552], [6.039, 8.271, 11.226], [5.626, 4.54, 5.321], [3.855, 8.33, 7.635], [4.02, 8.399, 6.005], [4.667, 7.1, 5.269], [5.421, 1.825, 5.582], [1.115, 1.322, 7.761], [5.093, 10.48, 10.506], [2.792, 3.655, 7.596], [5.012, 0.698, 7.932], [2.661, 8.774, 8.658], [3.067, 4.83, 5.201], [5.7, 2.41, 11.989], [8.626, 5.834, 8.897], [0.71, 5.216, 14.296], [5.276, 2.724, 19.33], [2.314, 1.651, 23.519], [5.043, 5.361, 14.968], [4.199, 8.232, 19.629], [6.32, 7.988, 19.319], [7.564, 8.049, 23.092], [2.312, 5.462, 21.997], [0.563, 8.05, 23.095], [0.564, 2.798, 23.094], [7.564, 6.576, 21.704], [9.474, -0.103, 19.882], [0.563, 9.3, 21.51], [2.281, 8.06, 19.976], [0.564, 1.327, 21.704], [5.815, 6.904, 23.518], [0.564, 4.05, 21.512], [4.376, 6.457, 16.557], [9.311, 9.343, 23.465], [4.087, 6.52, 18.6], [2.305, 5.132, 19.929], [8.887, 7.996, 19.19], [9.312, 1.651, 23.518], [8.795, 2.163, 18.968], [4.064, 8.048, 23.095], [7.562, 1.326, 21.704], [4.02, 0.969, 19.104], [5.813, 5.462, 21.996], [8.897, 6.189, 17.036], [7.292, 3.862, 17.572], [6.115, 5.217, 19.827], [2.492, 6.055, 15.934], [2.313, 6.902, 23.52], [0.888, 8.272, 15.778], [5.812, 0.213, 21.994], [9.313, 6.902, 23.52], [5.787, 0.107, 19.912], [1.276, 2.904, 18.885], [4.061, 4.048, 21.513], [0.442, 8.504, 19.437], [7.563, 9.299, 21.508], [0.359, 6.471, 16.156], [4.061, 9.298, 21.511], [2.222, 3.033, 14.964], [2.311, 9.344, 23.468], [2.313, 0.213, 21.995], [0.564, 6.576, 21.705], [9.313, 0.214, 21.993], [5.813, 1.653, 23.519], [5.813, 4.094, 23.47], [3.948, 9.617, 18.29], [9.045, 5.11, 19.736], [7.563, 2.798, 23.095], [4.064, 1.326, 21.705], [0.827, 9.872, 18.083], [4.063, 6.575, 21.708], [7.561, 4.049, 21.511], [2.31, 4.093, 23.471], [7.269, 3.373, 19.477], [9.314, 5.463, 21.995], [7.54, 9.62, 19.266], [-0.005, 1.764, 16.726], [6.532, 1.33, 15.277], [2.171, 3.055, 16.954], [4.172, 4.612, 19.329], [9.313, 4.092, 23.468], [2.276, 0.647, 19.941], [0.208, 1.204, 18.753], [5.814, 9.344, 23.468], [0.492, 4.857, 19.03], [7.674, 6.468, 18.671], [4.063, 2.798, 23.096], [3.589, 10.385, 14.532], [5.745, 9.8, 15.199], [0.004, 3.034, 14.597], [2.998, 4.915, 14.182], [7.246, 1.976, 13.434], [0.586, 4.455, 17.026], [4.269, 8.327, 16.047], [8.108, 1.891, 16.732], [6.314, 6.409, 17.19], [2.451, 9.612, 16.442], [3.078, 1.317, 17.343], [5.921, 5.637, 11.431], [9.396, 1.185, 13.728], [8.342, 3.448, 14.852], [3.719, 3.953, 12.006], [7.37, 5.345, 15.656], [3.724, 4.142, 17.475], [10.187, 6.008, 12.612], [7.429, -0.13, 17.464], [0.652, 6.754, 18.309]]}, "notes_on_the_results": {"known_limit": "Where our DFT code holds a lanthanide's 4f shell in the core, it uses pslibrary's PAW files with an added f projector. That projector was set by agreement with VASP, so a repeat in VASP isn't wholly independent. "}, "run_times": ["melt and quench of 2 cells with the learned potential PET-MAD, 64 runs (164 atoms): 2,140 to 5,360 s each on 4 vCPUs (AMD EPYC, Intel Xeon).", "r²SCAN relaxation in our DFT code, 128 runs (164 atoms): 125 to 1,209 s each on 16 vCPUs (AMD EPYC, Intel Xeon).", "HSE06 single point in our DFT code, 4 runs (164 atoms): 485 to 1,834 s each on 16 vCPUs (AMD EPYC, Intel Xeon)."]}